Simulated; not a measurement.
{"formula": "Sc8CTe4S3", "space_group": "R-3m", "property": "relaxed structure and formation energy", "method": {"name": "r²SCAN", "program": "dft", "known_error": "On compounds other than oxides and halides in our tests, it missed measured formation enthalpies by 0.06 eV per atom and volumes by 1.6% on average. Its competing phases and elements may have used any of our builds. Put on one zero, their energies agreed within 0.13 meV per atom in nine of ten, but about one magnetic run in fifty ended in another state."}, "notes": ["A learned potential took the relaxation's first steps, and DFT finished it. No distortion of lower symmetry was looked for, except any that an order of spins or orbitals brings, so the crystal may be unstable against one.", "The values with spin–orbit coupling rest on a further run, with no atom moved. All the others leave it out.", "The hull is built from a list of measured and predicted phases of these elements, in the same method. Most of those were relaxed by a learned potential and then loosely by DFT, which in a few left the potential's cell as it was.", "In our tests the cohesive energies of 22 transition metals missed by 0.4 eV per atom on average, and a compound carries its elements' errors in proportion.", "The states at the Fermi level are averaged over about 0.1 eV.", "A label such as Sc1 counts that element's sites, in the structure's order.", "The formation energy is relative to hcp Sc (ferromagnetic in r²SCAN, unlike the real metal; the moments lower that metal by about 40 meV per Sc atom), graphite, trigonal Te and orthorhombic S₈.", "Our list of phases has no other structure of this formula, so none was compared."], "values": {"formation_energy_eV_per_atom": -1.559, "energy_above_hull_meV_per_atom": 50, "cohesive_energy_eV_per_atom": 5.17, "band_gap_eV": 0.0, "states_at_fermi_level_per_eV_per_atom": 0.37, "unenhanced_sommerfeld_coefficient_mJ_per_K2_per_mol_of_atoms": 0.87, "density_g_per_cm3": 4.92, "volume_Å3_per_atom": 20.64, "magnetic_order": "none", "formation_energy_with_spin_orbit_eV_per_atom": -1.555, "band_gap_with_spin_orbit_eV": 0.0, "states_at_fermi_level_with_spin_orbit_per_eV_per_atom": 0.37, "dimensions_of_bonding": 3, "is_polar": false, "nearest_neighbours_Å": {"Sc–C": 2.35, "Sc–S": 2.57, "Sc–Te": 2.92}, "neighbours": {"Sc1": "3 S at 2.57 Å, 3 Te at 2.95 Å and 3 Sc at 3.53 Å [ScS₃Te₃ octahedron, angles 81 to 96°]", "Sc2": "1 C at 2.35 Å, 2 S at 2.63 Å, 3 Te (2 at 2.92 and 1 at 3.15 Å) and 5 Sc (2 at 3.20, 2 at 3.44 and 1 at 3.53 Å) [ScCS₂Te₃ octahedron, angles 78 to 100°]", "C": "6 Sc at 2.35 Å", "Te1": "6 Sc at 3.15 Å", "Te2": "6 Sc (4 at 2.92 and 2 at 2.95 Å)", "S": "6 Sc (2 at 2.57 and 4 at 2.63 Å)"}, "lowest_mixture_of_other_formulas": [{"formula": "ScTe", "space_group": "P6_3/mmc", "share_of_atoms": 0.375, "formation_energy_eV_per_atom": -1.342, "structure_is_from": "the Materials Project"}, {"formula": "Sc3CS2", "space_group": "C2/m", "share_of_atoms": 0.375, "formation_energy_eV_per_atom": -1.777, "structure_is_by_analogy": true}, {"formula": "Sc2TeS", "space_group": "P6_3/mmc", "share_of_atoms": 0.25, "formation_energy_eV_per_atom": -1.759, "structure_is_by_analogy": true}], "energy_above_that_mixture_meV_per_atom": 50}, "structure": {"cell": {"a": 7.621, "c": 19.697}, "sites": [["Sc", "6c", 0, 0, 0.2663], ["Sc", "18h", 0.1507, 0.8493, 0.0637], ["C", "3a", 0, 0, 0], ["Te", "3b", 0, 0, 0.5], ["Te", "9d", 0.5, 0, 0.5], ["S", "9e", 0.5, 0, 0]], "relaxed_in": "r²SCAN", "before_relaxation": {"source": "a calculated one from the Alexandria database", "space_group": "R-3m", "cell": {"a": 7.627, "c": 19.772}, "sites": [["Sc", "6c", 0, 0, 0.2666], ["Sc", "18h", 0.1509, 0.8491, 0.0636], ["C", "3a", 0, 0, 0], ["Te", "3b", 0, 0, 0.5], ["Te", "9d", 0.5, 0, 0.5], ["S", "9e", 0.5, 0, 0]]}}, "notes_on_the_results": {"notes": ["Through its 3 Te and 3 S, Sc1 shares edges with 12 Sc, and corners with 6 Sc (Sc–S/Te–Sc 180°). Through its 1 C, 3 Te and 2 S, Sc2 shares edges with 12 Sc, and corners with 6 Sc (Sc–C/S/Te–Sc 180°).", "No lower state came from starting with parallel or opposed spins."]}, "run_times": {"relaxation_and_ground_state": ["The learned potential PET-MAD, first guess at the structure, which DFT may not use (16 atoms): 12 s on 4 vCPUs (AMD EPYC).", "r²SCAN single point, 6 runs (16 atoms): from 11 s (100 k-points, light settings) to 39 s (100 k-points, spin-polarised, light settings) on 4 vCPUs (AMD EPYC), summing to 2.2 min.", "r²SCAN single point, 5 runs: from 12 s to 19 s (both of those: 16 atoms, 100 k-points, spin-polarised, light settings) on 16 vCPUs (AMD EPYC), summing to 76 s.", "r²SCAN relaxation (16 atoms, 5×5×5 k-mesh, 5 steps): 12 s on 16 vCPUs (AMD EPYC).", "r²SCAN single point with band energies (16 atoms, 5×5×5 k-mesh, bands at 101 k-points): 14 s on 16 vCPUs (AMD EPYC).", "r²SCAN single point with density of states (16 atoms, 4×4×4 k-mesh, 8×8×8 k-mesh for the density of states): 10 s on 16 vCPUs (AMD EPYC).", "r²SCAN+SOC single point with density of states (16 atoms, 4×4×4 k-mesh, 8×8×8 k-mesh for the density of states): 37 s on 16 vCPUs (AMD EPYC).", "Together these used 49 vCPU-minutes."]}}